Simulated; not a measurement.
{"formula": "BaOs2O6", "space_group": "P-31m", "property": "orbital make-up of the electronic states", "method": {"name": "r²SCAN, with Löwdin's projections of the states", "program": "our DFT code", "known_error": "In our tests on 61 crystals, our DFT code and VASP agreed within 0.05 eV on a centre and 1 point on a share nine times in ten, but another choice of orbitals often changes a share by 10 to 60% of itself, and typically moves a centre by 0.1 eV, or by 0.3 for an early metal's d and 0.7 for a metal's p."}, "notes": ["Our DFT code projects the states on free atoms' orbitals, made orthogonal by Löwdin's method, and our own script averages over energy, so counts and shares are approximate.", "A shell's centre is the mean energy of the middle 80% of its filled states, over all its element's atoms, and its marks are the means around their 10% and 90% points. Its count includes its share of the bonds, so a formally empty shell has one too.", "What a shell has below the lowest energy that is counted, as in the 2s bands of N, O and F, is left out, so its count can be short.", "Energies are from the valence-band top, and states are counted down to −12 eV, or −17 for Ba 5p. A shell may have gaps between its marks, so its centre is a mean and needn't be a level. Weight in a distant band can pull a mark far out, and the centre too.", "The shares of the highest filled and the lowest empty state are means over any states that are degenerate with them. Those within 0.3 eV can differ, since a flatter band nearby can outweigh that state.", "The rest of the states lies in shells that aren't named, such as most elements' outer s, or in no orbital, as between the atoms. Most metals' empty p shells aren't projected on, so their neighbours' counts and shares take in part of that weight.", "The empty d shell of Ba is projected on for the shares, and not for the counts.", "The d shell of Ba is wide enough to take in part of the neighbours' states, so its weight in the filled states can be too high.", "These states are calculated without spin–orbit coupling, which would split Ba 5p and Os 5d.", "The remaining notes are on the crystal's structure and ground state.", "The magnetic orders were compared without spin–orbit coupling, which is strong on Os, and can change which is lowest.", "r²SCAN can choose the wrong magnetic order, or give one to a crystal that really has none."], "caution": "The crystal's structure or ground state is in some doubt; see the notes after the results.", "structure": {"cell": {"a": 5.313, "c": 5.614}, "sites": [["Ba", "1a", 0, 0, 0], ["Os", "2d", "1/3", "2/3", 0.5], ["O", "6k", 0.3828, 0, 0.3134]], "relaxed_in": "r²SCAN", "starting_structure": "a calculated one, made by putting other elements into a structure from the Materials Project or the Crystallography Open Database and relaxing it with the learned potential PET-OMat"}, "values": {"filled_shells": {"Ba 5p": {"electrons_per_atom": 5.9, "centre_eV": -11.99, "lower_mark_eV": -12.1, "upper_mark_eV": -10.9}, "Os 5d": {"electrons_per_atom": 5.3, "centre_eV": -4.45, "lower_mark_eV": -7.4, "upper_mark_eV": -0.5}, "O 2p": {"electrons_per_atom": 4.9, "centre_eV": -4.45, "lower_mark_eV": -7.2, "upper_mark_eV": -2.0}}, "shares_within_0.3_eV_of_the_valence_band_top_percent": {"Os 5d": 51, "O 2p": 46, "Ba 5d": 1, "the rest": 3}, "shares_within_0.3_eV_of_the_conduction_band_bottom_percent": {"Os 5d": 68, "O 2p": 27, "Ba 5d": 1, "the rest": 3}, "shares_of_the_highest_filled_state_percent": {"O 2p": 52, "Os 5d": 46, "the rest": 2}, "shares_of_the_lowest_empty_state_percent": {"Os 5d": 68, "O 2p": 20, "Ba 5d": 6, "the rest": 6}}, "ground_state": {"method": "r²SCAN", "program": "our DFT code", "energy_above_hull_meV_per_atom": 36, "magnetic_order": "antiferromagnetic"}, "notes_on_the_results": {"notes": ["The highest energy at which Ba 5p holds most of the states is −11.77 eV, and the next band begins 4.05 eV above that.", "The remaining notes are on the crystal's structure and ground state.", "The crystal lies 36 meV per atom above another structure of this formula, one built by analogy with a form of KOs₂O₆, in space group P-1.", "Without a U, the gap in r²SCAN of a compound with moments on an open d shell can be several times too narrow."]}, "run_times": {"this_property": ["Our DFT code, r²SCAN single point with density of states, 2 runs (9 atoms, 245 k-points, 1,440-point k-mesh for the density of states, spin-polarised): 97 s to 2.2 min each on 16 vCPUs (Intel Xeon).", "Of these, the runs added for the analysis of the shells (methods run: r²SCAN) used 36 vCPU-minutes.", "Of these, the runs added for the analysis of the band edges (methods run: r²SCAN) used 26 vCPU-minutes.", "A calculation may also rest on runs that weren't added for it."]}}